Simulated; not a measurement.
{"formula": "Cs2Mg2Te3", "space_group": "C2/m", "property": "refractive index and optical absorption", "method": {"name": "r²SCAN+rVV10 by independent particles, moved to HSE06's gap, without excitons, local fields, phonons or spin–orbit coupling", "program": "dft", "known_error": "In our tests on 54 crystals with direct gaps over 1.2 eV, it missed the refractive index measured below the gap by 3% on average, while Abbe numbers were about a quarter too high, and absorption near the edge was often only half the measured."}, "notes": ["If p, d or f levels of Te form a band edge, spin–orbit coupling mixes them, which can brighten a weak or forbidden transition, though not one that parity forbids, and can shrink the spread between polarisations.", "The onsets share the error of HSE06's gap. In our tests on 150 semiconductors to which it gave 1 to 4 eV, HSE06 missed the measured gap by 0.3 eV on average, and was up to about 1 eV too narrow in ionic ones.", "The remaining notes are on the crystal's structure and ground state.", "The gap in r²SCAN+rVV10 is typically 20 to 30% too narrow, by our tests."], "caution": "Some of these results are doubtful; see the notes after them.", "structure": {"cell": {"a": 15.308, "b": 4.654, "c": 9.398, "beta": 123.26}, "sites": [["Cs", "4i", 0.4349, 0, 0.6495], ["Mg", "4i", 0.1951, 0, 0.0672], ["Te", "2a", 0, 0, 0], ["Te", "4i", 0.1881, 0, 0.7571]], "relaxed_in": "r²SCAN+rVV10", "starting_structure": "a calculated one from the Alexandria database"}, "values": {"refractive_index_at_long_wavelengths": 2.15, "electronic_permittivity": 4.63, "refractive_index_at_589_nm": 2.28, "refractive_index_at_589_nm_by_polarisation": {"nearly perpendicular to the ab plane": 2.27, "along b": 2.28, "at 7° from a": 2.3}, "birefringence_at_long_wavelengths": 0.014, "birefringence_at_589_nm": 0.025, "abbe_number": null, "onset_of_direct_absorption_at_1_per_μm_eV": 3.27, "onset_above_band_gap_eV": 0.73, "onset_of_direct_absorption_at_10_per_μm_eV": 3.69, "direct_absorption_at_589_nm_per_μm": 0, "efficiency_of_an_ideal_solar_cell_0.5_μm_thick_by_direct_absorption_percent": 4.2}, "ground_state": {"method": "r²SCAN+rVV10", "program": "dft", "energy_above_hull_meV_per_atom": 37, "magnetic_order": "none"}, "notes_on_the_results": {"notes": ["Every transition is moved up by 0.35 eV, which makes the least direct gap 2.60 eV, as in HSE06. The band gap in HSE06 is 2.53 eV, and without phonons nothing is absorbed between the two.", "The transition across r²SCAN+rVV10's least direct gap, at Γ, is weak: its Kane energy 2|p|²/m is 0.54 eV, as a mean over polarisations. The first transition at that point whose mean Kane energy is 1 eV or more lies 0.66 eV higher.", "Direct absorption that is under 1 per μm, but can still matter in a thick piece, begins at the least direct gap of 2.60 eV.", "Some polarisation reaches 1 per μm at 2.89 eV, and at 3.32 eV all of them do, a spread of 0.43 eV. The first polarisation lies along b and the last at 51° from c, 90° apart. In between, the strongest absorption falls back to 1.2 per μm, at 3.26 eV.", "Up to 10 eV, the mean ε₂, smoothed by 0.1 eV, has a peak of 8.9 at 5.4 eV.", "The mean index rises by 0.1163 from 656 to 486 nm, for an Abbe number of 11.0, which doesn't count, since the crystal absorbs at or near those wavelengths.", "Sunlight (AM1.5G) offers 5.8 mA/cm² above the band gap of 2.53 eV, of which a film 500 nm thick on a mirror, with no reflection at its front, absorbs 2.1 by direct transitions. With only the radiative loss of a perfect absorber with that gap, a film's efficiency would be 4.2%.", "Spin–orbit coupling, which is left out, narrows the least direct gap by 0.11 eV, and may move the onsets by as much."]}, "run_times": {"this_property": ["HSE06 single point with band energies (7 atoms, 45 k-points, bands at 5 k-points): 18 s on 16 vCPUs (AMD EPYC).", "r²SCAN+rVV10 single point with independent-particle optics, 2 runs (7 atoms, 60 k-points): 28 s (1 k-point for the optics, 16 empty bands) and 6.6 min (48 empty bands, k·p interpolation between the k-points) on 4 vCPUs (Intel Xeon).", "Together these used 33 vCPU-minutes."]}}